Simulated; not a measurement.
{"formula": "Lu2BiO2", "space_group": "I4/mmm", "property": "surface energy and work function", "of": {"face": "(0 0 1)", "termination": "half a plane of Bi, with Lu at 2.23 Å beneath it as cut"}, "method": {"name": "r²SCAN on a slab", "program": "dft", "known_error": "In our r²SCAN tests, work functions were 0.2 eV too low on average and up to 0.7 (37 faces of 16 crystals), and five elements' mean surface energies within 21% of measurement; compounds' are untested."}, "notes": ["The surface stress is rough: in our test on one face of a metal, it went from 0.8 to 1.9 N/m with the mesh and the thickness.", "The cut leaves half of one plane on each side, and a face that ends in a whole plane can have very different values.", "The cut breaks 27.8 Lu–Bi (3.49 Å) bonds per nm², for the two new faces together.", "The slab is bare and stoichiometric. A learned potential (PET-OMat) chose its cut and starting positions, from which r²SCAN relaxed it. A reconstruction may have been missed, and no other thickness was tried.", "The values leave out spin–orbit coupling."], "structure": {"cell": {"a": 3.791, "c": 13.222}, "sites": [["Lu", "4e", 0, 0, 0.3313], ["Bi", "2a", 0, 0, 0], ["O", "4d", 0, 0.5, 0.25]], "relaxed_in": "r²SCAN", "starting_structure": "a guess, made by putting other elements into another crystal's structure, and relaxing or resizing it with learned potentials", "slab": {"atoms": 20, "thickness_A": 13.2, "surface_cell": {"a": 3.79, "b": 7.58, "gamma": 90.0}}}, "values": {"surface_energy_J_per_m2": 0.98, "work_function_eV": 5.33, "tensile_surface_stress_averaged_over_directions_N_per_m": 0.2, "outer_atoms_move_out_from_slab_middle_A": {"Bi": -0.02}}, "ground_state": {"method": "r²SCAN", "program": "dft", "energy_above_hull_meV_per_atom": 0, "magnetic_order": "none"}, "notes_on_the_results": {"notes": ["Another cut of this face gives 1.33 J/m², as the mean of its two sides."]}, "run_times": {"this_property": ["The learned potential PET-OMat, first guess at the structure, which DFT may not use (5 atoms): 10 s on 4 vCPUs (AMD EPYC).", "The learned potential PET-OMat, screening and relaxations of candidate slabs, 3 runs (at most 112 atoms): from 27 s (1 face) to 2.7 min (12 faces) on 16 vCPUs, summing to 3.6 min.", "r²SCAN relaxation in a fixed cell, 5 runs (cell with vacuum): from 27 s (20 atoms, 50 k-points, 7 steps) to 92 s (40 atoms, 30 k-points, 6 steps) on 16 vCPUs (AMD EPYC), summing to 4.7 min.", "r²SCAN single point, 8 runs: from 16 s (10 atoms, 1,210 k-points) to 98 s (40 atoms, 64 k-points, cell with vacuum) on 16 vCPUs (AMD EPYC), summing to 6.4 min.", "r²SCAN single point, 2 runs (5 atoms): 70 s (2,415 k-points) and 84 s (2,160 k-points) on 4 vCPUs (AMD EPYC).", "Together these used 4.1 vCPU-hours.", "These runs were for 5 cuts of its faces together."]}}